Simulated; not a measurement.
{"formula": "AgVO2(SeO3)", "space_group": "Pbcm", "property": "dielectric response", "method": {"name": "r²SCAN perturbation theory, at 0 K", "program": "dft", "known_error": "In our tests against measurements, in r²SCAN, electronic permittivities over 5, in transition metals' compounds, were typically 16% too high (12 crystals)."}, "notes": ["In our tests on crystals that have gaps under 1.5 eV and no Pb or Bi, the electronic permittivity was up to 40% off.", "The indices and the reflectance, at normal incidence, hold well below the gap and above the vibrations, and the polarisability is by Clausius and Mossotti's relation. A single permittivity is a mean over directions, and the single index and the reflectance follow from the mean electronic permittivity. The principal indices are listed lowest first, and the birefringence is their spread.", "Tensors have x along a and y in the plane of a and b, and a Born tensor is that of the atom at its site's listed position, with a row for each direction of the field. An element's sites are numbered in the structure's order.", "The listed frequencies are harmonic, at Γ and transverse, with each degenerate set given once, and a negative one is imaginary. Stability away from Γ wasn't calculated.", "The remaining notes are on the crystal's structure and ground state.", "r²SCAN puts Cu's and Ag's filled d levels too high, so such a compound's gap is typically 0.8 to 1.5 eV too narrow, and can close."], "caution": "Some of these results are doubtful; see the notes after them.", "structure": {"cell": {"a": 4.145, "b": 20.187, "c": 5.22}, "sites": [["Ag", "4d", 0.1274, 0.0171, 0.25], ["V", "4d", 0.0517, 0.6927, 0.25], ["Se", "4d", 0.3077, 0.3791, 0.25], ["O", "4c", 0.0403, 0.25, 0], ["O", "4d", 0.3882, 0.4607, 0.25], ["O", "4d", 0.4358, 0.6876, 0.25], ["O", "8e", 0.0384, 0.1196, 0.0046]], "relaxed_in": "r²SCAN", "starting_structure": "a calculated one from the Materials Project"}, "values": {"static_permittivity": null, "electronic_permittivity": 5.33, "ionic_permittivity": null, "refractive_index": 2.31, "principal_refractive_indices": [1.977, 2.32, 2.587], "birefringence": 0.61, "reflectance_below_the_gap": 0.156, "electronic_polarisability_Å3_per_formula_unit": 15.4, "static_permittivity_tensor": null, "electronic_permittivity_tensor": [[3.91, 0, 0], [0, 5.38, 0], [0, 0, 6.69]], "born_charges_e": [{"site": "Ag", "mean": 1.4, "tensor": [[1.3, 0.03, 0], [0.03, 1.76, 0], [0, 0, 1.15]]}, {"site": "V", "mean": 6.56, "tensor": [[3.91, 0.12, 0], [-0.97, 5.89, 0], [0, 0, 9.88]]}, {"site": "Se", "mean": 2.98, "tensor": [[2.38, 0.28, 0], [1.35, 2.64, 0], [0, 0, 3.93]]}, {"site": "O1", "mean": -3.39, "tensor": [[-0.75, 0, 0], [0, -2.95, 2.1], [0, 3.92, -6.47]]}, {"site": "O2", "mean": -1.67, "tensor": [[-1.33, -0.6, 0], [-0.13, -2.61, 0], [0, 0, -1.07]]}, {"site": "O3", "mean": -1.51, "tensor": [[-2.95, 0.18, 0], [0.48, -0.68, 0], [0, 0, -0.88]]}, {"site": "O4", "mean": -2.19, "tensor": [[-1.28, 0.12, 0.6], [0.78, -2.03, -1.27], [1.36, -0.46, -3.27]]}], "infrared_active_frequencies_cm-1": [-187, -27, 33, 50, 76, 89, 91, 129, 143, 143, 149, 155, 197, 228, 252, 268, 279, 304, 343, 349, 357, 392, 394, 429, 443, 511, 516, 560, 600, 682, 759, 824, 824, 917, 968, 968], "permittivity_that_each_adds": null, "other_optical_frequencies_cm-1": [-186, 28, 30, 38, 53, 54, 75, 77, 87, 91, 94, 95, 107, 110, 122, 129, 134, 136, 147, 151, 153, 187, 188, 206, 209, 219, 227, 255, 263, 279, 290, 334, 334, 342, 356, 362, 391, 399, 434, 437, 445, 447, 458, 459, 517, 543, 561, 600, 606, 606, 757, 757, 826, 826, 949, 968, 971], "highest_polar_longitudinal_frequency_cm-1": 1017}, "ground_state": {"method": "r²SCAN", "program": "dft", "energy_above_hull_meV_per_atom": 0, "magnetic_order": "none"}, "notes_on_the_results": {"notes": ["The least direct gap is only 0.76 eV in r²SCAN, whose gaps are usually too narrow, so the electronic permittivity and the figures that grow with it may be too large. In our tests r²SCAN's ε∞ was 7% above measurement in GaAs, but 29% in Cu₂O, whose band edge has d states.", "The static permittivity is too unsure to count as a result. A vibration at Γ is imaginary, at 187i cm⁻¹, so in r²SCAN the crystal would distort, unless zero-point motion or heat holds it. The ions' response holds only at a minimum. Moving the atoms along the vibration at 187i cm⁻¹ would lower the space group to Pca2_1. From the electrons and the real vibrations alone, the static permittivity would be 6.38 along a, 13.5 along b and 31.5 along c, with a mean of 17.1. That leaves out a polar vibration that came out imaginary or at zero, so a real crystal's value may be far higher for a field along that vibration's dipole.", "The lowest optical vibration's kinetic energy is 66% O and 34% V, and the highest one's 87% O and 13% V.", "By site, the lowest vibration's kinetic energy is 61% O1 and 34% V.", "The structure's symmetry forbids piezoelectricity."]}, "run_times": {"this_property": ["r²SCAN DFPT Γ-point phonons, permittivity and Born charges with their ground state (32 atoms, 96 k-points, further k-points of its own for the field's response): 6.6 min on 16 vCPUs (AMD EPYC)."]}}